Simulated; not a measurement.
{"formula": "Nd3RuO7", "space_group": "Amm2", "property": "Mössbauer parameters", "of": {"nucleus": "99Ru"}, "method": {"name": "r²SCAN", "program": "our DFT code", "known_error": "In our tests its isomer shifts missed 11 measured ones by 0.06 mm/s on average, of a range of 1.9."}, "notes": ["The parameters are for atoms at rest. Velocities are for the γ ray of 89.4 keV. The coupling is eQVzz, for the excited level's tabulated quadrupole moment Q of +231 mb (Stone, IAEA, INDC(NDS)-0833, 2021).", "The hyperfine field rests on the calculated magnetic order, leaves out its orbital and dipolar parts, which can be as large, and isn't given as a value. In our tests on two oxides, with parallel spins, it was 0.9 and 2.9 times the measured one.", "The isomer shift is against Ru metal, from the density at the nucleus by a straight line that is fitted to the measured shifts of 11 sites. Four of those are complex ions, which we calculated in salts of our own choice. We haven't compared this nucleus's calculated couplings with measured ones. Any hyperfine field from the 4f moments of Nd is left out.", "The gradients are those of the magnetic state, whose order, uneven filling of the orbitals or slight distortion can give a site a gradient or an asymmetry that the structure's symmetry forbids.", "The gradient at Ru depends on how its open d shell is filled, which spin–orbit coupling, left out here, can change. In our tests on four salts of Fe with nearly degenerate d orbitals, the splittings were mostly 1.6 to 3 times too large.", "The remaining notes are on the crystal's structure and ground state.", "Nd is calculated as trivalent, with its 4f electrons held in the core, so their moment and levels are left out. Its PAW file is pslibrary's, regenerated with an added f projector that was set by agreement with VASP.", "r²SCAN can choose the wrong magnetic order, or give one to a crystal that really has none."], "caution": "The crystal's structure or ground state is in some doubt; see the notes after the results.", "structure": {"cell": {"a": 7.514, "b": 10.922, "c": 7.504}, "sites": [["Nd", "4c", 0.2475, 0, 0], ["Nd", "4d", 0, 0.2184, 0.3386], ["Nd", "4e", 0.5, 0.2252, 0.7234], ["Ru", "4c", 0.2515, 0, 0.5347], ["O", "2a", 0, 0, 0.4583], ["O", "2b", 0.5, 0, 0.6216], ["O", "4d", 0, 0.1331, 0.0582], ["O", "4e", 0.5, 0.1308, 0.0027], ["O", "8f", 0.2111, 0.1248, 0.7229], ["O", "8f", 0.2934, 0.127, 0.3628]], "relaxed_in": "r²SCAN", "starting_structure": "a calculated one from the Materials Project"}, "values": {"sites": {"Ru": {"isomer_shift_mm_per_s": 0.03, "quadrupole_coupling_mm_per_s": 0.64, "Vzz_1e21_V_per_m2": 8.22, "asymmetry": 0.07, "Vzz_axis": "towards a neighbouring O", "contact_hyperfine_field_T": null}}}, "ground_state": {"method": "r²SCAN", "program": "our DFT code", "energy_above_hull_meV_per_atom": 0, "magnetic_order_without_4f_moments": "antiferromagnetic"}, "notes_on_the_results": {"notes": ["At Ru the calculation gives a contact hyperfine field of size 48.6 T.", "By Löwdin's projections, Ru's d orbitals hold 5.96 electrons, and dxy + dx²−y² − (dxz + dyz)/2 − dz² is +0.04, with z along the axis of Vzz. These counts move charge from anions to cations, so they compare only between sites with like neighbours, and to about 0.03 electron. A positive imbalance makes Vzz more positive, but uneven p orbitals, which aren't counted, often outweigh it.", "The remaining notes are on the crystal's structure and ground state.", "The crystal's relaxation began in space group Cmcm with 22 atoms in the primitive cell, and didn't keep that symmetry.", "The pattern of the opposed spins is in doubt, since the order that was lowest in rougher runs seems to lack a change of structure by which the ground state gained.", "Without a U, the gap in r²SCAN of a compound with moments on an open d shell can be several times too narrow.", "The ground state leaves out spin–orbit coupling, which is strong on Ru, and can change or remove the moments, and with them the order and any gap."]}, "run_times": {"this_property": ["Our DFT code, r²SCAN single point with electric field gradients (44 atoms, 96 k-points, spin-polarised): 2.2 min on 16 vCPUs (AMD EPYC).", "Our DFT code, r²SCAN single point (44 atoms, 96 k-points, spin-polarised): 2.7 min on 16 vCPUs (AMD EPYC).", "Together these used 79 vCPU-minutes."]}}